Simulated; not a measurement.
{"formula": "Pb3TiO6", "space_group": "Cmc2_1", "property": "quasiparticle band gap", "method": {"name": "G₀W₀ from r²SCAN with the DFT code's correction for the incomplete basis, without phonons or spin–orbit coupling, but for the values that name the coupling", "program": "The DFT code, with the basis correction from", "known_error": "In our tests on 28 compounds of Ti, V or Cr, G₀W₀ from r²SCAN with the basis correction and the self-energy's diagonal alone missed 9 measured band gaps by 0.3 eV on average (by 6% in the median) and by 0.9 at worst, and was too wide in 7 and too narrow in 2. It lay from 0.27 eV below to 2.61 eV above the 19 measured optical gaps, which excitons can lower, and differed from them by 32% in the median. Spin–orbit coupling was included in 24 of those tests."}, "notes": ["For the gap with spin–orbit coupling, each band edge is moved as the coupling moves it in r²SCAN.", "Coordinates of k are in the reciprocal axes of the conventional cell."], "structure": {"cell": {"a": 9.422, "b": 12.106, "c": 5.428}, "sites": [["Pb", "4a", 0, 0.092, 0], ["Pb", "8b", 0.1904, 0.3976, 0.0466], ["Ti", "4a", 0, 0.2729, 0.5668], ["O", "4a", 0, 0.234, 0.2396], ["O", "4a", 0, 0.4166, 0.5878], ["O", "8b", 0.1464, 0.0172, 0.2752], ["O", "8b", 0.1466, 0.2148, 0.7567]], "relaxed_in": "r²SCAN", "starting_structure": "a calculated one from the Alexandria database"}, "values": {"band_gap_eV": 2.21, "gap_type": "indirect", "valence_top_at": "near k = (0, 0.15, 0.17)", "conduction_bottom_at": "zone-boundary point k = (0, 1, 0)", "least_direct_gap_eV": 2.4, "least_direct_gap_at": "near k = (0, 0.56, 0)", "numerical_error_eV": 0.25, "quasiparticle_weight_at_valence_top": 0.75, "quasiparticle_weight_at_conduction_bottom": 0.77, "gap_between_the_same_states_in_r²SCAN_eV": 1.37, "gap_between_the_same_states_with_bare_exchange_eV": 7.3, "band_gap_with_spin_orbit_eV": 2.18, "least_direct_gap_with_spin_orbit_eV": 2.38}, "ground_state": {"method": "r²SCAN", "program": "dft", "energy_above_hull_meV_per_atom": 105, "band_gap_eV": 1.37, "band_gap_with_spin_orbit_eV": 1.34, "magnetic_order": "none"}, "notes_on_the_results": {"notes": ["On 45 k-points, with the screening and the empty bands cut off at 100 eV, G₀W₀'s gap is an unconverged 2.15 eV between the final edge states. Extrapolating the mesh, from 27 and 45 points, changes that by −0.01 eV. The DFT code's own correction for the incomplete basis, taken from two further runs on that finer mesh, one without it and one with it and with the program's own choice of bands and screening cutoff, changes it by +0.07 eV. An edge lies between the mesh's points, where the correction is interpolated. The numerical error is about ±0.25 eV, mostly from the basis. The basis's share of that error isn't measured for this crystal, but is taken as 40% of the correction, and at least 0.25 eV.", "The compact d levels of Ti converge very slowly with the basis in GW, so where they form a band edge, the gap rests on the DFT code's correction for that basis, and may be off by a few tenths of an eV. Its accuracy isn't established for Ti, where the error may be larger.", "As is usual, this G₀W₀ takes only the self-energy's diagonal, and linearises the quasiparticle equation. The weights Z are from the runs without the basis correction.", "The DFT code gives the quasiparticle levels and their correction for the basis, and our own scripts extrapolate them in k-points and interpolate them onto a denser mesh of k-points."]}, "run_times": {"this_property": ["G₀W₀@r²SCAN quasiparticle energies with their ground state, 2 runs (20 atoms, 793 bands, 100 eV screening cutoff): 43 s (3×3×3 k-mesh) and 57 s (45 k-points) on 16 vCPUs.", "r²SCAN single point with band energies, 2 runs (20 atoms, 32 k-points): 8 s (bands at 3 k-points) and 35 s (bands at 14 k-points) on 4 vCPUs.", "G₀W₀@r²SCAN quasiparticle energies without the basis correction, with their ground state (20 atoms, 45 k-points, 793 bands, 100 eV screening cutoff): 13 min on 4 vCPUs (Intel Xeon).", "G₀W₀@r²SCAN quasiparticle energies with the basis correction, with their ground state (20 atoms, 45 k-points, 492 bands, 100 eV screening cutoff): 11 min on 4 vCPUs (Intel Xeon).", "r²SCAN+SOC single point with band energies (20 atoms, 32 k-points, with a search for the band edges over many further k-points): 4 s on one H100 GPU.", "Together these used 2.1 vCPU-hours and 4 s of an H100."]}}